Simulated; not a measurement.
{"formula": "Sc8RuSn2", "space_group": "Immm", "property": "magnetic moments under pressure", "method": {"name": "r²SCAN, from cells of slightly less and more volume with the shape and atoms relaxed, at 0 K", "program": "dft", "known_error": "In our tests of r²SCAN on three strongly magnetic metals, the net moment's fall with pressure was within 12% of the measured one in two of them, but three times too small in YFe₂, and in 29 crystals whose d ln m/d ln V was 1 or more, another meta-GGA found no magnetic order in half, and typically differed by a factor of two in the rest."}, "notes": ["The values leave out spin–orbit coupling.", "The remaining notes are on the crystal's structure and ground state.", "r²SCAN can give a metal moments that are too large, or that the real one lacks, and can choose the wrong order."], "structure": {"cell": {"a": 5.081, "b": 6.543, "c": 14.74}, "sites": [["Sc", "4g", 0, 0.2468, 0], ["Sc", "4i", 0, 0, 0.1858], ["Sc", "8l", 0, 0.2416, 0.3714], ["Ru", "2b", 0, 0.5, 0.5], ["Sn", "4j", 0.5, 0, 0.3143]], "relaxed_in": "r²SCAN", "starting_structure": "a calculated one from the Alexandria database"}, "values": {"log_moment_slope_with_log_volume": 0.49, "hydrostatic_bulk_modulus_GPa": 73.8}, "ground_state": {"method": "r²SCAN", "program": "dft", "energy_above_hull_meV_per_atom": 41, "magnetic_order": "ferromagnetic"}, "notes_on_the_results": {"notes": ["With 2% less and more volume (steps of 0.02 in ln V), and the shape and atoms relaxed, in the same magnetic order, the pressure changes by +1.54 and −1.42 GPa, which is a bulk modulus of 73.8 GPa. Each 1% of volume changes a by 0.32%, b by 0.34% and c by 0.34%.", "The integral of the spin density's size, which is 0.50 μB per atom, changes by −1.00% when squeezed and by +0.94% when stretched, so d ln m/d ln V is 0.49. The net moment changes by −0.031 and +0.028 μB per formula unit."]}, "run_times": {"this_property": ["r²SCAN relaxation in a fixed cell, 6 runs (11 atoms, 432 k-points, spin-polarised): from 30 s (1 step) to 61 s (4 steps) on 16 vCPUs (AMD EPYC), summing to 4.1 min."]}}